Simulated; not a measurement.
{"formula": "Ca3AgC", "space_group": "P-1", "property": "relaxed structure and formation energy", "method": {"name": "r²SCAN", "program": "dft", "known_error": "On alloys and other crystals with few anions or none in our tests, it missed measured formation enthalpies by 0.05 eV per atom and volumes by 1.5% on average. Its competing phases and elements may have used any of our builds. Put on one zero, their energies agreed within 0.13 meV per atom in nine of ten, but about one magnetic run in fifty ended in another state."}, "notes": ["A learned potential took the relaxation's first steps, and DFT finished it. No distortion of lower symmetry was looked for, except any that an order of spins or orbitals brings, so the crystal may be unstable against one.", "The hull is built from a list of measured and predicted phases of these elements, in the same method. Most of those were relaxed by a learned potential and then loosely by DFT, which in a few left the potential's cell as it was.", "In our tests the cohesive energies of 22 transition metals missed by 0.4 eV per atom on average, and a compound carries its elements' errors in proportion.", "The states at the Fermi level are averaged over about 0.1 eV.", "A label such as Ca1 counts that element's sites, in the structure's order.", "The formation energy is relative to fcc Ca, fcc Ag and graphite.", "Our list of phases has no other structure of this formula, so none was compared."], "structure": {"cell": {"a": 4.116, "b": 8.017, "c": 8.746, "alpha": 81.6, "beta": 82.75, "gamma": 77.55}, "sites": [["Ca", "2i", 0.003, 0.2458, 0.4518], ["Ca", "2i", 0.3335, 0.9828, 0.8102], ["Ca", "2i", 0.4276, 0.5781, 0.183], ["Ag", "2i", 0.067, 0.308, 0.0727], ["C", "2i", 0.4014, 0.9462, 0.5106]], "relaxed_in": "r²SCAN", "before_relaxation": {"source": "a calculated one from the Alexandria database", "space_group": "P-1", "cell": {"a": 4.079, "b": 8.03, "c": 8.775, "alpha": 83.25, "beta": 83.62, "gamma": 77.96}, "sites": [["Ca", "2i", 0.0068, 0.2468, 0.4539], ["Ca", "2i", 0.3306, 0.9893, 0.8083], ["Ca", "2i", 0.4349, 0.5726, 0.1879], ["Ag", "2i", 0.0709, 0.3, 0.0692], ["C", "2i", 0.4007, 0.9453, 0.5094]]}}, "values": {"formation_energy_eV_per_atom": -0.131, "energy_above_hull_meV_per_atom": 102, "cohesive_energy_eV_per_atom": 3.48, "band_gap_eV": 0.0, "states_at_fermi_level_per_eV_per_atom": 0.69, "unenhanced_sommerfeld_coefficient_mJ_per_K2_per_mol_of_atoms": 1.62, "density_g_per_cm3": 2.87, "volume_Å3_per_atom": 27.74, "magnetic_order": "none", "dimensions_of_bonding": 3, "is_polar": false, "nearest_neighbours_Å": {"C–C": 1.29, "Ca–C": 2.46, "Ca–Ag": 3.03}, "neighbours": {"Ca1": "3 C (1 at 2.46, 1 at 2.62 and 1 at 2.63 Å), 1 Ag at 3.27 Å and 7 Ca at 3.68 to 3.91 Å", "Ca2": "2 C at 2.65 and 2.90 Å, 3 Ag (1 at 3.12, 1 at 3.17 and 1 at 3.63 Å) and 5 Ca at 3.68 to 3.86 Å", "Ca3": "4 Ag at 3.03 to 3.19 Å and 5 Ca at 3.54 to 3.88 Å", "Ag": "8 Ca at 3.03 to 3.63 Å and 1 Ag at 3.11 Å", "C": "1 C at 1.29 Å and 5 Ca at 2.46 to 2.90 Å"}, "lowest_mixture_of_other_formulas": [{"formula": "Ca3Ag", "space_group": "Pnma", "share_of_atoms": 0.4, "formation_energy_eV_per_atom": -0.178, "structure_is_by_analogy": true}, {"formula": "Ca2C3", "space_group": "C2/m", "share_of_atoms": 0.333, "formation_energy_eV_per_atom": -0.28, "structure_is_from": "our own calculations"}, {"formula": "Ca5Ag3", "space_group": "I4/mcm", "share_of_atoms": 0.267, "formation_energy_eV_per_atom": -0.257, "structure_is_from": "the Materials Project"}], "energy_above_that_mixture_meV_per_atom": 102}, "notes_on_the_results": {"notes": ["Through its 3 C, Ca1 shares edges with 4 Ca, and corners with 4 Ca (Ca–C–Ca 92 to 114°). Through its 2 C, Ca2 shares edges with 3 Ca, and corners with 2 Ca (Ca–C–Ca 92 to 114°). That count leaves out Ag.", "No lower state came from starting with parallel or opposed spins."]}, "run_times": {"relaxation_and_ground_state": ["The learned potential PET-MAD, first guess at the structure, which DFT may not use (10 atoms): 11 s on 4 vCPUs (Intel Xeon).", "r²SCAN single point (10 atoms, 40 k-points, spin-polarised): 47 s on 4 vCPUs (Intel Xeon).", "r²SCAN single point, 12 runs: from 10 s (10 atoms, 128 k-points, light settings) to 59 s (10 atoms, 128 k-points, spin-polarised, light settings) on 16 vCPUs, summing to 6.2 min.", "r²SCAN relaxation (10 atoms, 144 k-points, 6 steps): 15 s on 16 vCPUs (AMD EPYC).", "r²SCAN single point with band energies (10 atoms, 192 k-points, bands at 388 k-points): 24 s on 16 vCPUs (AMD EPYC).", "Together these used 1.9 vCPU-hours."]}}